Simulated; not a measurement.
{"formula": "Co2Rh2Ir3", "space_group": "C2/m", "property": "relaxed structure and formation energy", "method": {"name": "r²SCAN", "program": "our DFT code", "known_error": "On magnetic metals in our tests, it missed measured formation enthalpies by 0.08 eV per atom and volumes by 2% on average. Its competing phases and elements may have used any of our builds. Put on one zero, their energies agreed within 0.13 meV per atom in nine of ten, but about one magnetic run in fifty ended in another state."}, "notes": ["A learned potential took the relaxation's first steps, and DFT finished it. No distortion of lower symmetry was looked for, except any that an order of spins or orbitals brings, so the crystal may be unstable against one.", "The values with spin–orbit coupling rest on a further run, with no atom moved and the spins started along c. All the others leave it out. In our tests on six compounds, our DFT code and VASP differed by 0.01 eV per atom on average in the coupling's effect on the formation energy.", "The hull is built from a list of measured and predicted phases of these elements, in the same method. Most of those were relaxed by a learned potential and then loosely by DFT, which in a few left the potential's cell as it was.", "In our tests the cohesive energies of 22 transition metals missed by 0.4 eV per atom on average, and a compound carries its elements' errors in proportion.", "The states at the Fermi level are averaged over about 0.1 eV.", "A label such as Ir1 counts that element's sites, in the structure's order.", "The formation energy is relative to ferromagnetic fcc Co (lower in r²SCAN than its usual form), fcc Rh and fcc Ir.", "Our list of phases has no other structure of this formula, so none was compared.", "r²SCAN puts the magnetic metals Cr, Fe and Co too low in energy beside many of their compounds, so one that has been made can seem unstable, most of all where that element is among its competing phases. In our tests, the formation energies of CoSb, Co₂P, Zr₂Co, HfCo₂, FeGe, FeSi and Cr₃Si lay about 0.1 to 0.2 eV per atom above measured ones, but those of Pt's alloys with Cr or Fe (CrPt₃, FePt, FePt₃ and Fe₃Pt) lay about as far below.", "r²SCAN can give a metal moments that are too large, or that the real one lacks, and can choose the wrong order."], "structure": {"cell": {"a": 8.801, "b": 2.677, "c": 7.892, "beta": 95.69}, "sites": [["Co", "4i", 0.4309, 0, 0.716], ["Rh", "4i", 0.2855, 0, 0.1456], ["Ir", "2a", 0, 0, 0], ["Ir", "4i", 0.1411, 0, 0.5665]], "relaxed_in": "r²SCAN", "before_relaxation": {"source": "a calculated one from the Alexandria database", "space_group": "C2/m", "cell": {"a": 8.845, "b": 2.699, "c": 7.921, "beta": 95.45}, "sites": [["Co", "4i", 0.4309, 0, 0.715], ["Rh", "4i", 0.2845, 0, 0.1473], ["Ir", "2a", 0, 0, 0], ["Ir", "4i", 0.1401, 0, 0.565]]}}, "values": {"formation_energy_eV_per_atom": 0.027, "energy_above_hull_meV_per_atom": 49, "cohesive_energy_eV_per_atom": 5.93, "band_gap_eV": 0.0, "states_at_fermi_level_per_eV_per_atom": 1.0, "unenhanced_sommerfeld_coefficient_mJ_per_K2_per_mol_of_atoms": 2.36, "density_g_per_cm3": 16.16, "volume_Å3_per_atom": 13.22, "magnetic_order": "antiferromagnetic", "kind_of_order_is_decided_in_this_method": true, "net_moment_μB_per_formula_unit": 0.0, "formation_energy_with_spin_orbit_eV_per_atom": 0.016, "band_gap_with_spin_orbit_eV": 0.0, "states_at_fermi_level_with_spin_orbit_per_eV_per_atom": 1.02, "dimensions_of_bonding": 3, "is_polar": false, "nearest_neighbours_Å": {"Ir–Ir": 2.6, "Co–Ir": 2.62, "Co–Rh": 2.62}, "neighbours": {"Co": "3 Rh (1 at 2.62 and 2 at 2.65 Å), 7 Ir at 2.62 to 2.70 Å and 2 Co at 2.68 Å [cuboctahedron]", "Rh": "3 Co (1 at 2.62 and 2 at 2.65 Å), 5 Ir (3 at 2.66 and 2 at 2.67 Å) and 4 Rh at 2.68 Å [cuboctahedron]", "Ir1": "4 Co at 2.63 Å, 6 Rh (2 at 2.66 and 4 at 2.67 Å) and 2 Ir at 2.68 Å [cuboctahedron]", "Ir2": "5 Ir (1 at 2.60, 2 at 2.64 and 2 at 2.68 Å), 5 Co (2 at 2.62, 2 at 2.65 and 1 at 2.70 Å) and 2 Rh at 2.66 Å [cuboctahedron]"}, "lowest_mixture_of_other_formulas": [{"formula": "RhIr2", "space_group": "Immm", "share_of_atoms": 0.643, "formation_energy_eV_per_atom": -0.027, "structure_is_from": "Alexandria"}, {"formula": "Co", "share_of_atoms": 0.202}, {"formula": "Co7Rh6", "space_group": "R-3m", "share_of_atoms": 0.155, "formation_energy_eV_per_atom": -0.029, "structure_is_from": "our own calculations"}], "energy_above_that_mixture_meV_per_atom": 49}, "run_times": {"relaxation_and_ground_state": ["The learned potential PET-OMat, first guess at the structure, which DFT may not use (7 atoms): 13 s on 4 vCPUs (AMD EPYC).", "Our DFT code, r²SCAN single point, 6 runs (7 atoms): from 10 s (400 k-points, light settings) to 26 s (450 k-points, spin-polarised, light settings) on 4 vCPUs (AMD EPYC), summing to 1.9 min.", "Our DFT code, r²SCAN single point, 14 runs (spin-polarised): from 11 s (7 atoms, 480 k-points, light settings) to 72 s (28 atoms, 100 k-points, light settings) on 16 vCPUs, summing to 6.6 min.", "Our DFT code, r²SCAN relaxation, 4 runs (spin-polarised): from 20 s (7 atoms, 450 k-points, 5 steps) to 53 s (14 atoms, 224 k-points, 6 steps) on 16 vCPUs (AMD EPYC), summing to 2.4 min.", "Our DFT code, r²SCAN single point with band energies (14 atoms, 540 k-points, bands at 333 k-points, spin-polarised): 77 s on 16 vCPUs (Intel Xeon).", "Our DFT code, r²SCAN single point with density of states (14 atoms, 108 k-points, 864-point k-mesh for the density of states, spin-polarised): 33 s on 16 vCPUs (AMD EPYC).", "Our DFT code, r²SCAN+SOC single point with density of states (14 atoms, 108 k-points, 864-point k-mesh for the density of states): 2.2 min on 16 vCPUs (AMD EPYC).", "Together these used 3.6 vCPU-hours."]}}